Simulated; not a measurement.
{"formula": "Ca3Mg5Si8O24", "space_group": "P1", "property": "elastic stiffness", "method": {"name": "r²SCAN, from the stresses under strains of about 1% with the atoms relaxed, at 0 K", "program": "dft", "known_error": "In our tests of r²SCAN on semiconductors and insulators without moments, the bulk modulus was typically 6% from the measured one (167 crystals), and the shear modulus 4%, mostly too high (57)."}, "notes": ["The constants are the independent ones, in Voigt's notation, with x along a and y in the plane of a and b.", "The first three moduli are a polycrystal's, as Hill's means of Reuss's and Voigt's bounds, and they give the sound speeds and the Debye temperature. The hydrostatic bulk modulus is a single crystal's, in the limit of zero pressure. The minimum conductivity is Cahill's estimate of what vibrations alone would carry in the same solid fully disordered, at high temperature, and isn't the crystal's.", "An elastically stable crystal can still have unstable vibrations.", "The remaining notes are on the crystal's structure and ground state.", "The gap in r²SCAN is typically 20 to 30% too narrow, by our tests."], "values": {"bulk_modulus_GPa": 109, "shear_modulus_GPa": 69.0, "young_modulus_GPa": 171, "poisson_ratio": 0.24, "elastically_stable": true, "elastic_constants_GPa": {"C11": 234, "C12": 61.5, "C13": 63.3, "C22": 219, "C23": 61.4, "C33": 215, "C44": 60.0, "C55": 71.0, "C66": 70.9, "C14": -8.0, "C15": -37.2, "C16": 39.3, "C24": -12.9, "C25": -1.6, "C26": 16.2, "C34": -15.6, "C35": -13.9, "C36": 1.3, "C45": 0.1, "C46": 0.5, "C56": 6.1}, "density_g_per_cm3": 3.24, "hydrostatic_bulk_modulus_GPa": 102, "bulk_modulus_bounds_GPa": [102, 116], "shear_modulus_bounds_GPa": [65.6, 72.5], "universal_anisotropy_index": 0.66, "bulk_over_shear_modulus": 1.58, "young_moduli_along_x_y_z_GPa": [168, 190, 184], "linear_compressibilities_along_x_y_z_per_TPa": [3.68, 3.04, 3.05], "longitudinal_sound_speed_km_per_s": 7.88, "transverse_sound_speed_km_per_s": 4.62, "mean_sound_speed_km_per_s": 5.12, "debye_temperature_K": 687, "minimum_lattice_thermal_conductivity_W_per_m_K": 1.9}, "structure": {"cell": {"a": 5.255, "b": 6.596, "c": 13.125, "alpha": 90.36, "beta": 100.84, "gamma": 102.18}, "sites": [["Ca", "1a", 0, 0, 0], ["Ca", "1a", 0.2029, 0.396, 0.7029], ["Ca", "1a", 0.5051, 0.9951, 0.5027], ["Mg", "1a", 0.3101, 0.6069, 0.3027], ["Mg", "1a", 0.3942, 0.7872, 0.8988], ["Mg", "1a", 0.7275, 0.4433, 0.2218], ["Mg", "1a", 0.8037, 0.6051, 0.8077], ["Mg", "1a", 0.9042, 0.795, 0.3968], ["Si", "1a", 0.0453, 0.4956, 0.0437], ["Si", "1a", 0.14, 0.8887, 0.6613], ["Si", "1a", 0.2507, 0.0821, 0.2498], ["Si", "1a", 0.4592, 0.3154, 0.9495], ["Si", "1a", 0.5623, 0.5049, 0.5402], ["Si", "1a", 0.6521, 0.8941, 0.1589], ["Si", "1a", 0.7329, 0.0763, 0.7542], ["Si", "1a", 0.968, 0.3162, 0.4473], ["O", "1a", 0.0549, 0.5661, 0.1619], ["O", "1a", 0.0579, 0.6678, 0.9576], ["O", "1a", 0.1139, 0.8055, 0.5447], ["O", "1a", 0.1394, 0.724, 0.7503], ["O", "1a", 0.2394, 0.91, 0.3367], ["O", "1a", 0.2721, 0.3289, 0.5154], ["O", "1a", 0.2771, 0.3613, 0.0363], ["O", "1a", 0.3285, 0.0842, 0.9046], ["O", "1a", 0.4014, 0.3174, 0.2841], ["O", "1a", 0.4103, 0.0166, 0.1612], ["O", "1a", 0.4307, 0.0643, 0.683], ["O", "1a", 0.4685, 0.4935, 0.8664], ["O", "1a", 0.5625, 0.6681, 0.4502], ["O", "1a", 0.5871, 0.5876, 0.6562], ["O", "1a", 0.6243, 0.8076, 0.0436], ["O", "1a", 0.6482, 0.7238, 0.2472], ["O", "1a", 0.7256, 0.8983, 0.8363], ["O", "1a", 0.7607, 0.3194, 0.0158], ["O", "1a", 0.789, 0.3646, 0.5343], ["O", "1a", 0.8382, 0.0837, 0.4072], ["O", "1a", 0.8616, 0.3096, 0.7944], ["O", "1a", 0.914, 0.0304, 0.6663], ["O", "1a", 0.9418, 0.0685, 0.1851], ["O", "1a", 0.976, 0.4917, 0.3625]], "relaxed_in": "r²SCAN", "starting_structure": "a calculated one from the Materials Project"}, "ground_state": {"method": "r²SCAN", "program": "dft", "energy_above_hull_meV_per_atom": 9, "magnetic_order": "none"}, "run_times": {"this_property": ["r²SCAN relaxation in a fixed cell for the elastic constants, 13 runs (40 atoms, 50 k-points): from 43 s (4 steps) to 1.8 min (5 steps) on 16 vCPUs, summing to 14 min."]}}